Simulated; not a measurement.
{"formula": "Mn2CrTaO6", "space_group": "R3", "property": "electronic permittivity and Born charges", "method": {"name": "HSE06 perturbation theory, with the ions held, on the structure from r²SCAN+U (U = 1.7 eV on Mn and 1 eV on Cr), in its magnetic order", "program": "dft", "known_error": "In our tests of HSE06 on 15 magnetic insulators, beside four in which it gave no value or didn't finish, the electronic permittivity was typically 6% from the measured one, and no crystal's mean error was much over 10%, except in two compounds of Eu, whose values were 20 and 51% too high."}, "notes": ["The indices and the reflectance, at normal incidence, hold well below the gap and above the vibrations, and the polarisability is by Clausius and Mossotti's relation. A single permittivity is a mean over directions, and the single index and the reflectance follow from the mean electronic permittivity. The principal indices are listed lowest first, and the birefringence is their spread.", "Tensors have x along a and y in the plane of a and b, and a Born tensor is that of the atom at its site's listed position, with a row for each direction of the field. An element's sites are numbered in the structure's order.", "The structure's stability wasn't tested in HSE06.", "The values leave out spin–orbit coupling.", "The remaining notes are on the crystal's structure and ground state.", "In our tests on oxides, the gap in r²SCAN with a U missed measured ones by 0.5 eV on average, and was about as often too wide as too narrow.", "r²SCAN+U can choose the wrong magnetic order, or give one to a crystal that really has none."], "values": {"electronic_permittivity": 4.81, "refractive_index": 2.19, "principal_refractive_indices": [2.184, 2.197, 2.197], "birefringence": 0.013, "reflectance_below_the_gap": 0.14, "electronic_polarisability_Å3_per_formula_unit": 14.6, "electronic_permittivity_tensor": [[4.83, 0, 0], [0, 4.83, 0], [0, 0, 4.77]], "born_charges_e": [{"site": "Mn1", "mean": 2.44, "tensor": [[2.46, 0.12, 0], [-0.12, 2.46, 0], [0, 0, 2.4]]}, {"site": "Mn2", "mean": 2.35, "tensor": [[2.51, 0.07, 0], [-0.07, 2.51, 0], [0, 0, 2.04]]}, {"site": "Cr", "mean": 3.81, "tensor": [[3.75, -0.37, 0], [0.37, 3.75, 0], [0, 0, 3.93]]}, {"site": "Ta", "mean": 7.03, "tensor": [[7.03, 0.51, 0], [-0.51, 7.03, 0], [0, 0, 7.05]]}, {"site": "O1", "mean": -2.62, "tensor": [[-1.97, 0.28, 0.35], [0.36, -3.39, -1.14], [0.48, -1.33, -2.49]]}, {"site": "O2", "mean": -2.59, "tensor": [[-3.03, 0.25, -1.03], [0.39, -2.09, 0.62], [-0.96, 0.57, -2.65]]}]}, "structure": {"cell": {"a": 5.252, "c": 13.742}, "sites": [["Mn", "3a", 0, 0, 0], ["Mn", "3a", 0, 0, 0.493], ["Cr", "3a", 0, 0, 0.7157], ["Ta", "3a", 0, 0, 0.2176], ["O", "9b", 0.0571, 0.3426, 0.2915], ["O", "9b", 0.0588, 0.7135, 0.7915]], "relaxed_in": "r²SCAN+U (U = 1.7 eV on Mn and 1 eV on Cr)", "starting_structure": "a calculated one from the Alexandria database"}, "ground_state": {"method": "r²SCAN+U", "program": "dft", "energy_above_hull_meV_per_atom": 44, "magnetic_order": "antiferromagnetic"}, "run_times": {"this_property": ["HSE06 single point (20 atoms, 25 k-points, spin-polarised): 16 s on 16 vCPUs (AMD EPYC).", "HSE06 DFPT permittivity and Born charges with their ground state (20 atoms, 25 k-points, further k-points of its own for the field's response, spin-polarised): 4.7 min on 32 vCPUs (Intel Xeon).", "Together these used 2.6 vCPU-hours."]}}